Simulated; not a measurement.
{"film": "amorphous In–Ga–Zn oxide (In:Ga:Zn = 2:1:2)", "defect": "an oxygen vacancy", "method": "Plane-wave PAW DFT in VASP 6.6.1, with the potentials In_d, Ga_d_GW, Zn, O and H, at 450 eV, in a periodic amorphous cell of about 72 metal atoms, made self-consistent at the one k-point (¼, ¼, ¼). Each run begins with a rough one in PBEsol, which in a charged cell gives a BRMIX warning, as it starts from neutral atoms. Every run is a single point at a structure that r²SCAN relaxed in our DFT code, in a cell that a learned potential had quenched. A defect's structure is a minimum from a search about one site. It needn't be the lowest there, nor its charge the stable one. The cell has one defect for about 100 O, and a uniform background cancels any charge. Its O are matched to the perfect film's by the least movement, which also names any vacant site, and a distance from the defect is from the nearest of that site and its H. The O K edge is the absorption of X-rays by one O's 1s electron, in the dipole approximation, as the mean of three polarisations. The cell is made self-consistent, without spin, with a whole 1s electron or half of one taken from that O and from the cell, in the meta-GGA r²SCAN or LAK. With that density held, the empty levels are found at four special k-points. A line's energy is its level, plus the cost in total energy of the whole hole in the same functional, plus one constant for each method, which puts crystalline ZnO's highest peak at 537.6 eV, the median of seven published spectra, which span 1.1 eV. Lines are Gaussians, 1 eV wide at half height, and there are no vibrations or excitations of a second electron. Everything is for 528 to 548 eV. The edge is where the cross-section first reaches 0.25 Mb, the mean energy is weighted by it, and a peak is a maximum that stands out by 3% of the highest. An initial-state shift is the depth of r²SCAN's 1s level with no hole, less the mean in the perfect cell. For that, the levels of the half of the atoms that lie furthest from the defect are aligned with the perfect cell's. The O is the hydroxyl's, or at a vacancy the one within 4 Å whose level the vacancy changes most, up or down. It's compared with the O at the same site of the perfect film. A film's spectrum would be the mean over all its O. The initial-state shifts aren't corrected for the charged defect's periodic images or background. In, Ga and Zn count as bonded to O within 2.65, 2.35 and 2.5 Å, and to H within 2.45, 2.2 and 2.25, and H to O within 1.3.", "film's_making": "The film is modelled by 7 cubic, periodic and stoichiometric cells of 161 atoms, with no surface and no hydrogen of their own. A learned potential cooled each from a melt, at 10 K/ps from 1,900 to 700 K, at no pressure. 1 more of this film's cells was dropped for beginning to crystallise. r²SCAN relaxed the cells to zero pressure, though a cube keeps a shear stress of about 1 GPa, and aged them: it put a vacancy (neutral, and +2) or a proton at each O, or a hydride beside each metal atom, relaxed, undid that and relaxed again, and kept any form that was over 0.04 eV lower with no O–O or metal–metal bond. A wider search can still find lower ones. A sputtered or ALD film isn't made so, and its structure may differ.", "known_errors": "At three sites in r²SCAN with a whole hole, a 3×3×3 mesh in place of the four k-points changed the cross-section by 1% on average, and moved the edge and peaks by at most 0.1 eV, though a faint peak can come or go. No larger cell was tried, and no second code has repeated a spectrum.", "lab_check": "Six measured peaks of crystalline β-Ga₂O₃, In₂O₃ and Mg(OH)₂ were compared with our nearest ones. On the scale that we had fixed beforehand, from the highest peaks of ZnO and MgO, r²SCAN's with a whole hole were 1.0 eV off on average, or 30% of the peaks' spacing, which misses our bar of 15%. That matched different peaks of MgO, so after seeing the spectra we set the scale here on ZnO alone. On it the miss is 0.5 eV (15%) with a whole hole in either functional, which is no fresh test. Half a hole does as well on the oxides, but gives no separate first peak in the hydroxide. The heights weren't checked, and we found no measured spectrum of a film like these or of a defect.", "series": "O K edges: oxygen vacancies in amorphous In–Ga–Zn oxide (In:Ga:Zn = 2:1:2)", "cell": {"name": "cell 7, site 113", "atoms_with_no_defect": "In28 Ga14 Zn28 O91", "side_Å": 12.69, "film's_density_g/cm³": 6.03}, "charge": "+2", "metals_about_the_vacant_site_in_the_perfect_film": "InGaZn", "atoms_within_4_Å_of_the_defect_or_described_below,_by_their_numbers_in_this_cell,_xyz_in_Å": "the vacant site: 0.00 0.00 0.00; O 116: 1.79 -0.43 1.70; Zn 66: -1.00 1.47 -1.98; Zn 44: 0.20 -1.14 2.44; Ga 41: 2.64 -0.89 0.20; O 124: -2.47 0.89 -0.97; O 136: -1.70 -1.09 1.99; O 119: 2.73 -0.09 -1.45; In 21: -1.52 -2.67 0.38; O 95: 0.02 0.38 -3.07; O 115: -0.14 -3.15 -1.22; O 113: 2.57 2.24 1.03; O 123: -1.73 2.90 1.16; O 91: 0.03 -3.06 1.88; Ga 36: -3.05 1.92 0.38; Zn 62: 2.11 1.33 2.66; O 93: -3.18 -1.88 -0.63; In 12: 1.99 0.75 -3.17; O 83: 2.74 -2.76 -0.03; O 86: -0.88 3.38 -1.85; Zn 67: 1.78 -3.11 -1.71", "about_this_form": ["The film doesn't go back once this defect is undone, so its changes include a lasting rearrangement."], "O": "atom 83", "is": "the most changed O within 4 Å", "neighbours_(and_how_many_O_each_metal_has)": "Ga at 1.89 Å (4 O), Zn at 1.97 Å (4 O), Zn at 2.01 Å (4 O), In at 2.25 Å (6 O)", "from_the_defect_Å": 3.89, "in_the_perfect_film": "Zn at 1.91 Å (4 O), Zn at 1.91 Å (4 O), In at 2.07 Å (6 O)", "moved_from_there_Å": 0.31, "initial-state_shift_in_r²SCAN_eV": 0.69, "of_which_the_change_from_the_perfect_film_eV": 1.14, "absorption_in_the_perfect_film": {"cross-section_in_Mb_at_every_0.5_eV_from_528_eV": {"r²SCAN, whole hole": "0.00 0.00 0.00 0.00 0.01 0.04 0.12 0.28 0.44 0.49 0.59 0.79 0.94 0.98 0.94 0.87 0.77 0.72 0.66 0.62 0.64 0.64 0.61 0.54 0.49 0.48 0.45 0.45 0.46 0.45 0.40 0.36 0.33 0.30 0.30 0.30 0.33 0.36 0.33 0.29 0.29", "r²SCAN, half a hole": "0.00 0.00 0.00 0.01 0.04 0.09 0.19 0.33 0.43 0.48 0.54 0.67 0.85 1.00 1.08 1.05 0.97 0.83 0.75 0.80 0.84 0.83 0.76 0.67 0.62 0.60 0.59 0.60 0.60 0.54 0.50 0.44 0.38 0.36 0.34 0.36 0.40 0.38 0.33 0.31 0.32", "LAK, whole hole": "0.00 0.00 0.00 0.00 0.01 0.05 0.14 0.30 0.44 0.49 0.62 0.84 0.97 0.97 0.91 0.83 0.73 0.68 0.63 0.60 0.62 0.62 0.59 0.52 0.47 0.45 0.43 0.43 0.44 0.43 0.39 0.36 0.32 0.29 0.29 0.30 0.33 0.35 0.31 0.28 0.28"}, "peaks_in_eV_(and_Mb)": {"r²SCAN, whole hole": "534.4 (0.98), 546.5 (0.36)", "r²SCAN, half a hole": "535.1 (1.08), 538.1 (0.85), 546.1 (0.40)", "LAK, whole hole": "534.3 (0.98), 546.4 (0.35)"}, "edge_eV": {"r²SCAN, whole hole": 531.42, "r²SCAN, half a hole": 531.23, "LAK, whole hole": 531.35}, "mean_energy_eV": {"r²SCAN, whole hole": 538.29, "r²SCAN, half a hole": 538.47, "LAK, whole hole": 538.21}}, "absorption_with_the_defect": {"cross-section_in_Mb_at_every_0.5_eV_from_528_eV": {"r²SCAN, whole hole": "0.00 0.00 0.00 0.00 0.00 0.00 0.01 0.04 0.10 0.28 0.63 0.83 0.86 0.92 1.00 1.01 0.97 0.88 0.79 0.73 0.80 0.85 0.89 0.87 0.72 0.59 0.47 0.40 0.37 0.36 0.33 0.31 0.30 0.29 0.27 0.27 0.26 0.25 0.26 0.30 0.31", "r²SCAN, half a hole": "0.00 0.00 0.00 0.00 0.00 0.01 0.03 0.08 0.16 0.33 0.54 0.69 0.83 0.95 0.94 0.97 1.07 1.07 0.94 0.85 0.87 0.98 1.16 1.17 1.03 0.82 0.64 0.56 0.52 0.49 0.44 0.41 0.38 0.35 0.33 0.31 0.29 0.29 0.32 0.33 0.33", "LAK, whole hole": "0.00 0.00 0.00 0.00 0.00 0.00 0.01 0.05 0.13 0.35 0.66 0.79 0.84 0.93 1.00 0.98 0.91 0.82 0.74 0.70 0.79 0.85 0.86 0.80 0.67 0.55 0.45 0.39 0.37 0.35 0.33 0.30 0.30 0.29 0.27 0.26 0.26 0.25 0.26 0.30 0.31"}, "peaks_in_eV_(and_Mb)": {"r²SCAN, whole hole": "535.2 (1.02), 539.2 (0.90)", "r²SCAN, half a hole": "536.3 (1.09), 539.2 (1.19)", "LAK, whole hole": "535.1 (1.00), 539.0 (0.86)"}, "edge_eV": {"r²SCAN, whole hole": 532.44, "r²SCAN, half a hole": 532.31, "LAK, whole hole": 532.33}, "mean_energy_eV": {"r²SCAN, whole hole": 538.41, "r²SCAN, half a hole": 538.73, "LAK, whole hole": 538.37}}, "change_from_the_perfect_film_eV": {"edge": {"r²SCAN, whole hole": 1.02, "r²SCAN, half a hole": 1.08, "LAK, whole hole": 0.97}, "mean energy": {"r²SCAN, whole hole": 0.12, "r²SCAN, half a hole": 0.26, "LAK, whole hole": 0.17}}, "run_times": ["r²SCAN ground state, with core levels and field gradients, in VASP, 2 runs (160 to 161 atoms): 456 to 686 s each on 16 vCPUs (AMD EPYC, Intel Xeon).", "r²SCAN single point with a core hole, and its absorption at that density, in VASP, 2 runs (160 to 161 atoms): 1,556 to 1,838 s each on 16 vCPUs (AMD EPYC, Intel Xeon).", "r²SCAN single point with half a core hole, and its absorption at that density, in VASP, 2 runs (160 to 161 atoms): 1,654 to 2,477 s each on 16 vCPUs (AMD EPYC, Intel Xeon).", "LAK single point with a core hole, and its absorption at that density, in VASP, 2 runs (160 to 161 atoms): 1,940 to 2,566 s each on 16 vCPUs (AMD EPYC, Intel Xeon).", "LAK ground state, with core levels and field gradients, in VASP, 2 runs (160 to 161 atoms): 616 to 687 s each on 16 vCPUs (AMD EPYC, Intel Xeon)."]}